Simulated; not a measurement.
{"formula": "Li2YInBr6", "space_group": "R3", "property": "orbital make-up of the electronic states", "method": {"name": "r²SCAN+rVV10, with Löwdin's projections of the states", "program": "our DFT code", "known_error": "In our tests on 61 crystals, our DFT code and VASP agreed within 0.05 eV on a centre and 1 point on a share nine times in ten, but another choice of orbitals often changes a share by 10 to 60% of itself, and typically moves a centre by 0.1 eV, or by 0.3 for an early metal's d and 0.7 for a metal's p."}, "notes": ["Our DFT code projects the states on free atoms' orbitals, made orthogonal by Löwdin's method, and our own script averages over energy, so counts and shares are approximate.", "A shell's centre is the mean energy of the middle 80% of its filled states, over all its element's atoms, and its marks are the means around their 10% and 90% points. Its count includes its share of the bonds, so a formally empty shell has one too.", "Energies are from the valence-band top, and states are counted down to −17 eV. A shell may have gaps between its marks, so its centre is a mean and needn't be a level. Weight in a distant band can pull a mark far out, and the centre too.", "The shares of the highest filled and the lowest empty state are means over any states that are degenerate with them. Those within 0.3 eV can differ, since a flatter band nearby can outweigh that state.", "The rest of the states lies in shells that aren't named, such as most elements' outer s, or in no orbital, as between the atoms. Most metals' empty p shells aren't projected on, so their neighbours' counts and shares take in part of that weight.", "The d shell of Y is wide enough to take in part of the neighbours' states, so its weight in the filled states can be too high.", "These states are calculated without spin–orbit coupling, which would split Br 4p and In 5p.", "The remaining notes are on the crystal's structure and ground state.", "The gap of a halide in r²SCAN+rVV10 is typically 25 to 35% too narrow, by our tests."], "values": {"filled_shells": {"Y 4d": {"electrons_per_atom": 1.6, "centre_eV": null, "lower_mark_eV": null, "upper_mark_eV": -1.8}, "In 5s": {"electrons_per_atom": 1.9, "centre_eV": -2.14, "lower_mark_eV": -4.5, "upper_mark_eV": -0.1}, "In 5p": {"electrons_per_atom": 0.8, "centre_eV": null, "lower_mark_eV": null, "upper_mark_eV": -1.8}, "Br 4p": {"electrons_per_atom": 5.5, "centre_eV": -2.52, "lower_mark_eV": -3.8, "upper_mark_eV": -1.5}}, "shares_within_0.3_eV_of_the_valence_band_top_percent": {"Br 4p": 50, "In 5s": 45, "Y 4d": 3, "the rest": 2}, "shares_within_0.3_eV_of_the_conduction_band_bottom_percent": {"Y 4d": 74, "In 5p": 12, "Br 4p": 7, "the rest": 7}, "shares_of_the_highest_filled_state_percent": {"Br 4p": 53, "In 5s": 43, "Y 4d": 3, "the rest": 2}, "shares_of_the_lowest_empty_state_percent": {"Y 4d": 71, "In 5p": 17, "Br 4p": 5, "the rest": 7}}, "structure": {"cell": {"a": 7.158, "c": 19.359}, "sites": [["Li", "3a", 0, 0, 0], ["Li", "3a", 0, 0, 0.4879], ["Y", "3a", 0, 0, 0.6813], ["In", "3a", 0, 0, 0.2078], ["Br", "9b", 0.0135, 0.3348, 0.0826], ["Br", "9b", 0.0045, 0.582, 0.253]], "relaxed_in": "r²SCAN+rVV10", "starting_structure": "a calculated one from the Alexandria database"}, "ground_state": {"method": "r²SCAN+rVV10", "program": "our DFT code", "energy_above_hull_meV_per_atom": 42, "magnetic_order": "none"}, "notes_on_the_results": {"notes": ["Part of Y 4d lies far down, among the s bands, which pull its lower mark down to −13.8 eV, and can pull its centre too, which comes out at −4.01 eV, so neither is given as a value.", "Part of In 5p lies far down, among the s bands, which pull its lower mark down to −14.7 eV, and can pull its centre too, which comes out at −4.74 eV, so neither is given as a value."]}, "run_times": {"this_property": ["Our DFT code, r²SCAN+rVV10 single point with density of states (10 atoms, 5×5×5 k-mesh, 10×10×10 k-mesh for the density of states): 50 s on 16 vCPUs (Intel Xeon)."]}}